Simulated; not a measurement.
{"formula": "LaAlO3", "space_group": "R-3c", "property": "phonon spectrum", "method": {"name": "harmonic phonons by finite displacements in r²SCAN", "program": "The DFT code for the forces and phonopy 4.13 for the interpolation, with our own scripts for the force constants and sums", "known_error": "In our tests of r²SCAN on insulators without moments, the highest optical frequency at Γ, without any longitudinal shift, was typically 1.3% from the measured one (91 crystals) and the entropy at 298 K 1.2% (62), with nine in ten within about 6 and 4%, but one soft polar mode was 30% too low."}, "notes": ["The force constants are from frozen waves at 8 distinct wavevectors, on a superlattice that is at least 15 Å across.", "The LO–TO splitting is from Born charges and ε∞ found by perturbation theory with r²SCAN.", "The sums over the modes are given whether or not the crystal survives to each temperature, and leave out anharmonicity and thermal expansion.", "An instability between the calculated wavevectors could be missed, as could a weak one to a uniform strain.", "The Debye temperature is that of a Debye spectrum with the same mean frequency, and can lie far from the usual one, which rests on the sound waves.", "The dispersion's lines are in the reciprocal axes of the conventional cell, and run from Γ up to the wave that doubles the primitive cell. A point with * is interpolated, which is least sure for the lowest branches, and can make a real mode imaginary. At ζ = 0 the longitudinal modes have their shift for that direction.", "Wavevectors q are in the reciprocal axes of the conventional cell.", "The remaining notes are on the crystal's structure and ground state.", "The gap in r²SCAN is typically 20 to 30% too narrow, by our tests."], "structure": {"cell": {"a": 5.368, "c": 13.11}, "sites": [["La", "6a", 0, 0, 0.25], ["Al", "6b", 0, 0, 0], ["O", "18e", 0.4704, 0, 0.25]], "relaxed_in": "r²SCAN", "starting_structure": "a measured one from the Crystallography Open Database"}, "values": {"has_imaginary_modes": false, "highest_frequency_cm-1": 767, "optical_frequencies_at_gamma_cm-1": [33, 33, 140, 150, 150, 152, 164, 179, 179, 306, 306, 345, 423, 425, 425, 464, 464, 468, 481, 481, 491, 491, 494, 638, 650, 650, 767], "frequencies_at_zone_boundary_cm-1": {"q = (0, 1/2, 1)": [88, 95, 106, 129, 132, 135, 214, 240, 241, 310, 334, 342, 351, 361, 362, 366, 379, 380, 415, 416, 472, 533, 535, 543, 620, 631, 638, 639, 661, 725], "q = (1/2, 0, 1/2)": [107, 107, 120, 120, 136, 136, 200, 200, 221, 221, 240, 240, 366, 366, 396, 396, 410, 410, 465, 465, 470, 470, 565, 565, 573, 573, 581, 581, 750, 750], "q = (0, 0, 3/2)": [117, 117, 117, 117, 141, 141, 210, 210, 210, 210, 274, 274, 365, 365, 399, 399, 399, 399, 471, 471, 471, 471, 569, 569, 572, 572, 572, 572, 748, 748]}, "dispersion_cm-1": {"(ζ, 0, 0)": {"ζ = 0": [0, 0, 0, 33, 33, 140, 150, 150, 152, 164, 179, 275, 306, 307, 345, 423, 425, 464, 464, 468, 481, 481, 491, 491, 494, 598, 638, 650, 729, 767], "ζ = 3/4": [95, 103, 116, 128, 146, 153, 209, 210, 225, 238, 253, 305, 307, 350, 376, 401, 417, 443, 444, 453, 475, 479, 521, 564, 573, 581, 592, 635, 726, 749], "ζ = 3/2": [88, 95, 106, 129, 132, 135, 214, 240, 241, 310, 334, 342, 351, 361, 362, 366, 379, 380, 415, 416, 472, 533, 535, 543, 620, 631, 638, 639, 661, 725]}, "(ζ, ζ, 0)": {"ζ = 0": [0, 0, 0, 33, 33, 140, 150, 150, 152, 164, 179, 275, 306, 307, 345, 423, 425, 464, 464, 468, 481, 481, 491, 491, 494, 598, 638, 650, 729, 767], "ζ = 1/3*": [97, 107, 108, 121, 147, 156, 204, 237, 252, 285, 285, 299, 318, 332, 362, 406, 421, 425, 428, 454, 454, 502, 532, 561, 588, 599, 608, 628, 726, 727], "ζ = 1/2": [88, 95, 106, 129, 132, 135, 214, 240, 241, 310, 334, 342, 351, 361, 362, 366, 379, 380, 415, 416, 472, 533, 535, 543, 620, 631, 638, 639, 661, 725]}, "(0, 0, ζ)": {"ζ = 0": [0, 0, 0, 33, 33, 140, 150, 150, 152, 179, 179, 270, 306, 306, 345, 425, 425, 464, 464, 468, 481, 481, 491, 491, 494, 582, 650, 650, 722, 767], "ζ = 3/4*": [74, 74, 129, 132, 135, 135, 162, 162, 199, 199, 200, 284, 327, 340, 340, 438, 438, 442, 453, 453, 493, 493, 500, 500, 522, 585, 630, 630, 730, 763], "ζ = 3/2": [117, 117, 117, 117, 141, 141, 210, 210, 210, 210, 274, 274, 365, 365, 399, 399, 399, 399, 471, 471, 471, 471, 569, 569, 572, 572, 572, 572, 748, 748]}}, "density_of_states": {"bin_width_cm-1": 40, "percent_of_modes": [0, 1, 9, 11, 3, 7, 5, 6, 5, 6, 10, 7, 6, 4, 7, 7, 0, 1, 5, 0]}, "mean_frequency_cm-1": 374, "mean_frequency_by_element_cm-1": {"La": 137, "Al": 429, "O": 435}, "debye_temperature_of_the_mean_frequency_K": 718, "widest_gap_cm-1": 11, "branch_groups": [{"branches": 28, "range_cm-1": [0, 650], "kinetic_energy_percent": {"O": 58, "La": 21, "Al": 21}}, {"branches": 2, "range_cm-1": [661, 767], "kinetic_energy_percent": {"O": 89, "Al": 10}}], "zero_point_energy_meV_per_atom": 69.6, "vibrational_free_energy_meV_per_atom": {"50 K": 69, "100 K": 68, "200 K": 60, "298 K": 45, "600 K": -36, "1000 K": -199}, "vibrational_entropy_J_per_K_mol_atoms": {"50 K": 1.0, "100 K": 4.1, "200 K": 11.3, "298 K": 18.0, "600 K": 32.8, "1000 K": 44.9}, "isochoric_heat_capacity_J_per_K_mol_atoms": {"50 K": 2.5, "100 K": 7.0, "200 K": 14.4, "298 K": 18.7, "600 K": 23.0, "1000 K": 24.2}, "isochoric_specific_heat_at_298_K_J_per_g_K": 0.436, "mean_on_site_force_constant_N_per_m": {"La": 196, "Al": 318, "O": 206}, "rms_displacement_along_one_axis_at_298_K_Å": {"La": 0.063, "Al": 0.055, "O": 0.076}, "rms_displacement_along_one_axis_at_0_K_Å": {"La": 0.032, "Al": 0.041, "O": 0.055}, "rms_displacement_by_axis_at_298_K_Å": {"La": {"c": 0.063, "perpendicular to c": 0.063}, "Al": {"c": 0.055, "perpendicular to c": 0.055}, "O": {"c": 0.078, "perpendicular to c": 0.075}}}, "measured": ["Measured: heat capacity 185.29 J/(mol K) for La2Al2O6 (298 K)."], "ground_state": {"method": "r²SCAN", "program": "dft", "energy_above_hull_meV_per_atom": 0, "magnetic_order": "none"}, "notes_on_the_results": {"notes": ["The optical frequencies at Γ are without the shift of the longitudinal modes, which takes none above the highest.", "The zone's boundary is listed only where a wave doubles the cell. The softest mode there has 76% of its kinetic energy on La and 24% on O. O moves furthest."]}, "run_times": {"this_property": ["r²SCAN single point, 30 runs: from 4 s (10 atoms, 128 k-points) to 38 s (20 atoms, 64 k-points) on 4 vCPUs (AMD EPYC), summing to 12 min.", "r²SCAN single point, 33 runs (40 atoms, 32 k-points): 12 to 37 s each on 16 vCPUs, summing to 9.4 min.", "r²SCAN DFPT permittivity and Born charges with their ground state (10 atoms, 108 k-points, 144-point k-mesh for the field's response in a reduced basis): 1.7 min on 4 vCPUs (AMD EPYC).", "phonopy, phonon spectrum and thermal properties from given force constants (10 atoms): 2 s on 4 vCPUs (Intel Xeon).", "phonopy, phonon density of states from given force constants (10 atoms): 2 s on 4 vCPUs (Intel Xeon).", "phonopy, phonon dispersion from given force constants (10 atoms): 2 s on 4 vCPUs (Intel Xeon).", "Together these used 3.4 vCPU-hours."]}}